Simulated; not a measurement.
{"formula": "Ga4AsP3", "space_group": "P-43m", "property": "point defect", "of": {"defect": "Mg on Ga's site"}, "method": {"name": "HSE06 supercell at one k-point, with the atoms held where r²SCAN left them after a search in PBEsol, and corrected for its size", "program": "VASP 6.6.1, with our DFT code for the band gap and the permittivities, and pydefect 0.10.1 for the correction", "known_error": "Only two deep acceptors' levels were checked, which were 0.06 and 0.13 eV deeper than measured."}, "notes": ["Charges from +1 to −1 were calculated, in a supercell of 48 atoms whose images lie 9.5 Å apart. There, at one mean-value k-point, away from Γ, VASP relaxed seven defect structures with PBEsol, and then, with r²SCAN, the best at each charge that the defect held. A relaxation stops, often at its first step in the second functional, once it is predicted to gain under 4 meV more in the first or 8 meV in the second, and that gain is counted. One that runs out of steps may have up to 50 meV left. The size correction (after Kumagai and Oba) uses a static permittivity of 11.8.", "Only the nearest neighbours are listed, so longer bonds may be left out.", "A shallow level's depth isn't the hybrid's own, since the model takes its mass and permittivity from the study in r²SCAN.", "The remaining notes are on the crystal's structure and ground state.", "The gap in r²SCAN is typically 20 to 30% too narrow, by our tests."], "structure": {"cell": {"a": 5.505}, "sites": [["Ga", "4e", 0.2542, 0.2542, 0.2542], ["As", "1a", 0, 0, 0], ["P", "3c", 0, 0.5, 0.5]], "relaxed_in": "r²SCAN", "starting_structure": "an ordered model of a disordered alloy, made by putting other elements into a structure from the Materials Project or the Crystallography Open Database and relaxing it with the learned potential PET-OMat"}, "values": {"host_band_gap_eV": 1.94, "stable_charges": [0, -1], "transition_levels": [{"charges": "0/-1", "above_valence_band_eV": 0.05, "below_conduction_band_eV": 1.89, "kind": "shallow acceptor"}]}, "ground_state": {"method": "r²SCAN", "program": "our DFT code", "energy_above_hull_meV_per_atom": 6, "magnetic_order": "none"}, "notes_on_the_results": {"notes": ["VASP then ran HSE06 on two of the defect's structures and on the perfect cell, with the atoms held. Those are the states that were stable in r²SCAN or might become so, and the hybrid hasn't tested any other charge. The valence-band top is the perfect cell's highest level, moved by r²SCAN's step from its k-point to the true top, and the gap of 1.9 eV is HSE06's by our DFT code.", "As the Fermi level rises through the gap, the defect's charge goes from 0 to −1. (0/−1) is shallow: no deeper state of its hole was found, and a hydrogen-like model with a calculated band mass of 0.53 free-electron masses binds it by roughly 0.051 eV. No positive state was found to be stable in the gap.", "Counting from the valence-band top, the study from r²SCAN's energies, in the same gap, has (0/−1) shallow, about 0.051 eV from the valence-band top by a hydrogen-like model.", "At a charge of −1, it has 3 P at 2.46 Å and 1 As at 2.51 Å, where Ga had 3 P at 2.37 Å and 1 As at 2.42 Å."]}, "run_times": {"this_property": ["Our DFT code, r²SCAN single point (8 atoms, 54 k-points): 8 s on 4 vCPUs (AMD EPYC).", "Our DFT code, HSE06 single point with band energies (8 atoms, 54 k-points, bands at 1 k-point): 14 s on 16 vCPUs (AMD EPYC).", "Our DFT code, r²SCAN single point with band energies (8 atoms, 108 k-points, bands at 4 k-points): 9 s on 4 vCPUs (AMD EPYC).", "Our DFT code, r²SCAN DFPT Γ-point phonons, permittivity and Born charges with their ground state (8 atoms, 5×5×5 k-mesh, 7×7×7 k-mesh for the density and further k-points of its own for the field's response): 32 s on 16 vCPUs (AMD EPYC).", "pydefect, finite-size charge corrections, 7 runs: 2 to 3 s each on 4 vCPUs (AMD EPYC), summing to 15 s.", "Its runs, timed or not, include those on the perfect crystal, and the semilocal search for the defect's structures."]}}